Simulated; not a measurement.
{"material": "Fm-3m TaC(100) on I4/m Nb₅Te₄(110)", "family": "joints between two conductors", "design": {"substrate": "Nb5Te4", "film": "TaC", "fit": 1}, "method": "One abrupt interface between two stoichiometric slabs in vacuum, at 0 K, with the film strained to the substrate. Indices are on the axes of each space group's standard setting. Each crystal was relaxed beforehand in r²SCAN+rVV10 in VASP. The learned potential PET-MAD ranked its faces and endings, and with D3 chose the arrangement, and but for magnetic metals and some other magnets set the film's thinning and inner displacements and each slab's far face, which DFT holds as they are. r²SCAN+rVV10 in our DFT code (PAW, 480 eV, dipole correction) relaxed up to 6 Å on each side of the interface, and the same atoms of each slab alone, for up to three pairs of endings. The values are those of the pair with the highest work of separation less the cost of its two cuts, which is the potential's less what the bare slabs gain in DFT.", "check_against_measurements": {"summary": "The works were compared with published values for 30 pairs. The 6 pairs of solid elements, whose values rest on estimated surface energies, were 0.27 J/m² off (root mean square), but the 24 of a metal on a carbide, nitride or boride, mostly measured as liquid drops and then raised by 28% (the median by which the solid metals' calculated surface energies exceed their liquids' measured surface tensions), were 1.3 J/m² too high on average, and their differences hardly beat predicting none (1.15 against 1.26 J/m²). The work functions of 41 faces, nearly all of elements, were 0.31 eV off, and 0.11 eV too low on average. Works between other compounds, and the distance, are unchecked. About a fifth of the library was added after this comparison: most of its magnets, ordered alloys and semimetals, every crystal of over 24 atoms, and those with Pr, Nd or a noble gas.", "properties": {"work of separation": {"bar": "missed, with an error in a change of 1.18 J/m², against a bar of 0.45 and 1.44 for predicting no change", "least_change_taken_as_resolved": "1.45 J/m²"}, "contact potential": {"bar": "missed, with an error in a change of 0.41 eV, against a bar of 0.30 and 0.82 for predicting no change", "least_change_taken_as_resolved": "0.45 eV"}}}, "warnings": ["Nothing tests how far the two crystals would react in time, or whether this interface could be grown. Other faces, endings or oxygen contents can give very different values."], "substrate": {"formula": "Nb5Te4", "space_group": "I4/m", "lattice_lengths_A": [10.336, 10.336, 3.685], "face": "(110)", "cells_in_the_ending": 1, "outer_planes_before_relaxing": "NbTe, Te at 0.9 Å, Nb at 2.0 Å, Nb at 2.5 Å", "on_the_relaxed_bare_face": "each element's outermost atom lies at a depth of 0.0 Å for Te and 0.7 Å for Nb", "bare_work_function_eV": 3.89}, "film": {"formula": "TaC", "space_group": "Fm-3m", "lattice_lengths_A": [4.455, 4.455, 4.455], "face": "(100)", "cells_in_the_ending": 1, "outer_planes_before_relaxing": "TaC, TaC at 2.2 Å", "on_the_relaxed_bare_face": "each element's outermost atom lies at a depth of 0.0 Å for C and 0.2 Å for Ta", "note": "The lattice lengths are the unstrained crystal's, and the bare levels the strained film's.", "bare_work_function_eV": 3.76}, "fit": "10 cells of TaC(100) on 4 of Nb₅Te₄(110), with [01-3] along [001], in 107.7 Å² and 192 atoms; the film is strained by +4.6% and +3.8% in the plane and −1.1% along its normal", "values": {"work_of_separation_J_per_m2": 0.92, "shortest_distance_across_A": 2.16, "contact_potential_eV": -0.13}, "standard_errors": {}, "definitions": {"work_of_separation_J_per_m2": "The energy to part the interface into two relaxed slabs, with the film still strained.", "shortest_distance_across_A": "The shortest distance between an atom of the substrate and one of the film.", "contact_potential_eV": "The film's work function less the substrate's, on the bare faces that join."}, "search": ["the learned potential PET-MAD, with D3's dispersion, relaxed 32 placings, and has a work of separation of 1.16 J/m² for this one", "Nb₅Te₄ ends, before relaxing and in one cell of its face, in NbTe, Te at 0.9 Å, Nb at 2.0 Å, Nb at 2.5 Å", "TaC ends, before relaxing and in one cell of its face, in TaC, TaC at 2.2 Å"], "other_endings": [], "bonding": "shortest distance across 2.16 Å (C–Nb, the film's atom first); contacts within 1.17 times their covalent radii and 0.7 Å of both atoms' shortest: C–Nb 4.6 per nm² at 2.16–2.65 Å, Ta–Nb 4.6 per nm² at 2.81–3.05 Å, Ta–Te 8.4 per nm² at 2.84–3.59 Å", "structure": {"cell_A": [[-7.369, 0.0, 0.0], [0.0, -14.618, 0.0], [0.0, 0.0, 40.32]], "symbols": "Te Nb Te Nb Nb Nb Te Nb Te Te Nb Te Nb Nb Nb Te Nb Te Te Nb Te Nb Nb Nb Te Nb Te Te Nb Te Nb Nb Nb Te Nb Te Te Nb Te Nb Nb Nb Te Nb Te Te Nb Te Nb Nb Nb Te Nb Te Te Nb Te Nb Nb Nb Te Nb Te Te Nb Te Nb Nb Nb Te Nb Te Ta C Ta C Ta C Ta C Ta C Ta C Ta C Ta C Ta C Ta C Ta C Ta C Ta C Ta C Ta C Ta C Ta C Ta C Ta C Ta C Ta C Ta C Ta C Ta C Ta C Ta C Ta C Ta C Ta C Ta C Ta C Ta C Ta C Ta C Ta C Ta C Ta C Ta C Ta C Ta C Ta C Ta C Ta C Ta C Ta C Ta C Ta C Ta C Ta C Ta C Ta C Ta C Ta C Ta C Ta C Ta C Ta C Ta C Ta C Ta C", "substrate_atoms": 72, "positions_from_the_learned_potential_A": [[-3.68, -5.65, 7.28], [-3.69, -0.38, 7.98], [-1.84, -2.5, 8.05], [-1.84, -4.95, 9.4], [-3.68, -7.21, 9.92], [-3.68, -2.21, 10.26], [-3.68, -4.72, 11.56], [-1.84, -6.81, 12.07], [-1.84, -1.64, 12.35], [-1.84, -5.67, 14.6], [-1.84, -0.5, 14.88], [-3.67, -2.56, 15.44], [-3.7, -5.13, 16.63], [-5.6, -7.31, 17.06], [-1.63, -2.32, 17.43], [-1.83, -4.83, 18.79], [-3.62, -6.8, 19.7], [-3.65, -1.99, 19.3], [-1.84, -12.96, 7.28], [-1.84, -7.69, 7.98], [-0.0, -9.81, 8.05], [-0.0, -12.26, 9.4], [-1.84, -14.52, 9.92], [-1.84, -9.52, 10.26], [-1.84, -12.02, 11.56], [0.0, -14.12, 12.07], [0.0, -8.95, 12.35], [0.0, -12.98, 14.6], [-7.37, -7.81, 14.88], [-1.85, -9.88, 15.41], [-1.79, -12.44, 16.66], [-3.65, -0.03, 17.1], [-7.29, -9.68, 17.46], [-7.37, -12.31, 18.91], [-2.14, -14.28, 19.72], [-1.91, -9.06, 19.37], [-0.0, -5.65, 7.28], [-0.0, -0.38, 7.98], [-5.53, -2.5, 8.05], [-5.53, -4.95, 9.4], [-0.0, -7.21, 9.92], [-7.37, -2.21, 10.26], [-7.37, -4.72, 11.56], [-5.53, -6.81, 12.07], [-5.53, -1.64, 12.35], [-5.53, -5.67, 14.6], [-5.53, -0.5, 14.88], [-7.36, -2.62, 15.2], [-0.01, -5.06, 16.61], [-1.83, -7.31, 17.09], [-5.68, -2.36, 17.43], [-5.55, -4.9, 18.83], [-0.18, -6.82, 19.82], [-7.27, -1.61, 19.51], [-5.53, -12.96, 7.28], [-5.53, -7.69, 7.98], [-3.69, -9.81, 8.05], [-3.69, -12.26, 9.4], [-5.53, -14.52, 9.92], [-5.53, -9.52, 10.26], [-5.53, -12.02, 11.56], [-3.68, -14.12, 12.07], [-3.68, -8.95, 12.35], [-3.68, -12.98, 14.6], [-3.68, -7.81, 14.88], [-5.55, -9.92, 15.25], [-5.54, -12.39, 16.66], [-7.34, -0.02, 17.07], [-3.83, -9.54, 17.42], [-3.65, -12.02, 18.81], [-5.13, -14.23, 19.46], [-5.59, -8.87, 19.45], [-6.76, -5.14, 32.84], [-0.13, -2.95, 33.04], [-4.55, -4.41, 30.74], [-6.76, -5.14, 30.8], [-6.76, -5.14, 28.58], [-6.02, -7.33, 28.58], [-4.55, -4.41, 26.37], [-6.75, -5.13, 26.37], [-6.79, -5.23, 24.17], [-4.59, -4.43, 24.15], [-4.64, -4.35, 22.1], [-6.83, -5.16, 21.85], [-0.86, -8.06, 32.84], [-1.6, -5.87, 33.04], [-6.02, -7.33, 30.74], [-0.86, -8.06, 30.8], [-0.87, -8.06, 28.58], [-0.13, -10.26, 28.58], [-6.08, -7.33, 26.38], [-0.86, -8.06, 26.37], [-0.85, -7.95, 24.14], [-5.98, -7.35, 24.18], [-5.87, -7.45, 22.07], [-0.71, -8.01, 21.92], [-3.81, -6.6, 32.84], [-4.55, -4.41, 33.04], [-1.6, -5.87, 30.74], [-3.81, -6.6, 30.8], [-3.81, -6.6, 28.58], [-3.08, -8.79, 28.58], [-1.55, -5.85, 26.38], [-3.8, -6.59, 26.36], [-3.78, -6.63, 24.11], [-1.62, -5.84, 24.15], [-1.71, -5.72, 22.02], [-3.78, -6.6, 21.85], [-6.76, -12.45, 32.84], [-0.13, -10.26, 33.04], [-4.55, -11.72, 30.74], [-6.76, -12.45, 30.8], [-6.76, -12.45, 28.58], [-6.02, -0.02, 28.58], [-4.56, -11.72, 26.38], [-6.76, -12.44, 26.41], [-6.69, -12.53, 24.25], [-4.55, -11.75, 24.17], [-4.61, -11.72, 22.12], [-6.75, -12.4, 22.02], [-2.34, -10.98, 32.84], [-3.07, -8.8, 33.04], [-0.13, -10.26, 30.74], [-2.34, -10.99, 30.8], [-2.34, -10.99, 28.58], [-1.6, -13.18, 28.58], [-0.13, -10.25, 26.4], [-2.33, -10.99, 26.41], [-2.39, -11.0, 24.26], [-0.09, -10.23, 24.22], [-0.04, -10.28, 22.22], [-2.27, -10.96, 22.01], [-5.28, -9.52, 32.84], [-6.02, -7.33, 33.04], [-3.08, -8.79, 30.74], [-5.29, -9.53, 30.8], [-5.29, -9.52, 28.58], [-4.55, -11.72, 28.58], [-3.03, -8.76, 26.39], [-5.28, -9.52, 26.41], [-5.16, -9.47, 24.27], [-3.0, -8.78, 24.19], [-2.96, -8.88, 22.1], [-5.2, -9.62, 22.05], [-0.86, -0.75, 32.84], [-1.6, -13.18, 33.04], [-6.02, -0.02, 30.74], [-0.86, -0.76, 30.8], [-0.87, -0.75, 28.58], [-0.13, -2.95, 28.58], [-6.04, -0.03, 26.39], [-0.88, -0.76, 26.38], [-1.01, -0.69, 24.18], [-6.05, -0.05, 24.17], [-6.18, -0.08, 22.08], [-0.99, -0.69, 21.94], [-3.81, -13.91, 32.84], [-4.55, -11.72, 33.04], [-1.6, -13.18, 30.74], [-3.81, -13.91, 30.8], [-3.81, -13.91, 28.58], [-3.08, -1.48, 28.58], [-1.57, -13.18, 26.39], [-3.81, -13.92, 26.34], [-3.83, -13.95, 24.1], [-1.63, -13.15, 24.19], [-1.5, -12.96, 22.11], [-3.82, -13.92, 21.63], [-2.34, -3.68, 32.84], [-3.07, -1.49, 33.04], [-0.13, -2.95, 30.74], [-2.34, -3.68, 30.8], [-2.34, -3.68, 28.58], [-1.6, -5.87, 28.58], [-0.17, -2.96, 26.38], [-2.35, -3.69, 26.4], [-2.39, -3.66, 24.22], [-0.15, -2.95, 24.18], [-0.14, -3.0, 22.14], [-2.37, -3.64, 21.96], [-5.28, -2.21, 32.84], [-6.02, -0.02, 33.04], [-3.08, -1.48, 30.74], [-5.29, -2.22, 30.8], [-5.29, -2.22, 28.58], [-4.55, -4.41, 28.58], [-3.08, -1.5, 26.39], [-5.31, -2.22, 26.4], [-5.26, -2.15, 24.24], [-3.11, -1.49, 24.17], [-3.14, -1.55, 22.05], [-5.36, -2.28, 22.03]], "relaxed_positions_A": [[-3.68, -5.65, 7.28], [-3.69, -0.38, 7.98], [-1.84, -2.5, 8.05], [-1.84, -4.95, 9.4], [-3.68, -7.21, 9.92], [-3.68, -2.21, 10.26], [-3.68, -4.72, 11.56], [-1.84, -6.81, 12.07], [-1.84, -1.64, 12.35], [-1.84, -5.67, 14.6], [-1.84, -0.5, 14.88], [-3.67, -2.55, 15.48], [-3.71, -5.09, 16.64], [-5.56, -7.31, 17.06], [-1.68, -2.31, 17.51], [-1.84, -4.81, 18.79], [-3.63, -6.7, 19.85], [-3.64, -1.95, 19.42], [-1.84, -12.96, 7.28], [-1.84, -7.69, 7.98], [-0.0, -9.81, 8.05], [-0.0, -12.26, 9.4], [-1.84, -14.52, 9.92], [-1.84, -9.52, 10.26], [-1.84, -12.02, 11.56], [0.0, -14.12, 12.07], [0.0, -8.95, 12.35], [0.0, -12.98, 14.6], [-7.37, -7.81, 14.88], [-1.84, -9.88, 15.44], [-1.84, -12.39, 16.67], [-3.66, -0.03, 17.15], [-7.37, -9.66, 17.55], [-7.34, -12.31, 18.89], [-2.11, -14.24, 19.89], [-1.97, -9.01, 19.5], [-0.0, -5.65, 7.28], [-0.0, -0.38, 7.98], [-5.53, -2.5, 8.05], [-5.53, -4.95, 9.4], [0.0, -7.21, 9.92], [-7.37, -2.21, 10.26], [-7.37, -4.72, 11.56], [-5.53, -6.81, 12.07], [-5.53, -1.64, 12.35], [-5.53, -5.67, 14.6], [-5.53, -0.5, 14.88], [-7.35, -2.59, 15.31], [-0.02, -5.04, 16.62], [-1.85, -7.32, 17.12], [-5.64, -2.34, 17.5], [-5.59, -4.91, 18.84], [-0.29, -6.83, 19.89], [-7.27, -1.56, 19.58], [-5.53, -12.96, 7.28], [-5.53, -7.69, 7.98], [-3.69, -9.81, 8.05], [-3.69, -12.26, 9.4], [-5.53, -14.52, 9.92], [-5.53, -9.52, 10.26], [-5.53, -12.02, 11.56], [-3.68, -14.12, 12.07], [-3.68, -8.95, 12.35], [-3.68, -12.98, 14.6], [-3.68, -7.81, 14.88], [-5.56, -9.89, 15.39], [-5.47, -12.38, 16.67], [-7.34, -0.04, 17.09], [-3.75, -9.6, 17.48], [-3.61, -12.03, 18.86], [-5.1, -14.19, 19.59], [-5.57, -8.77, 19.48], [-6.85, -4.92, 32.96], [-0.22, -2.74, 33.16], [-4.64, -4.2, 30.86], [-6.85, -4.93, 30.92], [-6.85, -4.93, 28.7], [-6.11, -7.12, 28.7], [-4.65, -4.21, 26.47], [-6.85, -4.92, 26.51], [-6.83, -4.97, 24.31], [-4.65, -4.2, 24.28], [-4.69, -4.16, 22.22], [-6.86, -4.95, 21.99], [-0.95, -7.85, 32.96], [-1.69, -5.66, 33.16], [-6.11, -7.12, 30.86], [-0.95, -7.85, 30.92], [-0.95, -7.85, 28.7], [-0.22, -10.04, 28.7], [-6.11, -7.11, 26.5], [-0.94, -7.84, 26.49], [-0.97, -7.81, 24.27], [-6.09, -7.12, 24.32], [-6.0, -7.17, 22.22], [-0.82, -7.79, 22.05], [-3.9, -6.39, 32.96], [-4.64, -4.2, 33.16], [-1.69, -5.66, 30.86], [-3.9, -6.39, 30.92], [-3.9, -6.39, 28.7], [-3.17, -8.58, 28.7], [-1.69, -5.65, 26.5], [-3.89, -6.38, 26.49], [-3.86, -6.43, 24.26], [-1.68, -5.65, 24.29], [-1.73, -5.58, 22.17], [-3.86, -6.42, 21.97], [-6.85, -12.23, 32.96], [-0.22, -10.04, 33.16], [-4.64, -11.51, 30.86], [-6.85, -12.24, 30.92], [-6.85, -12.24, 28.7], [-6.11, 0.19, 28.7], [-4.62, -11.51, 26.49], [-6.85, -12.23, 26.53], [-6.81, -12.29, 24.36], [-4.64, -11.53, 24.29], [-4.68, -11.55, 22.22], [-6.86, -12.2, 22.11], [-2.43, -10.77, 32.96], [-3.16, -8.58, 33.16], [-0.22, -10.04, 30.86], [-2.43, -10.78, 30.92], [-2.43, -10.77, 28.7], [-1.69, -12.97, 28.7], [-0.21, -10.07, 26.5], [-2.42, -10.78, 26.53], [-2.48, -10.76, 24.36], [-0.18, -10.04, 24.32], [-0.1, -10.06, 22.3], [-2.4, -10.76, 22.13], [-5.37, -9.31, 32.96], [-6.11, -7.12, 33.16], [-3.16, -8.58, 30.86], [-5.38, -9.31, 30.92], [-5.38, -9.31, 28.7], [-4.64, -11.51, 28.7], [-3.14, -8.57, 26.5], [-5.38, -9.32, 26.53], [-5.28, -9.28, 24.38], [-3.13, -8.58, 24.32], [-3.13, -8.71, 22.24], [-5.33, -9.38, 22.18], [-0.95, -0.54, 32.96], [-1.69, -12.97, 33.16], [-6.11, 0.19, 30.86], [-0.95, -0.54, 30.92], [-0.95, -0.54, 28.7], [-0.22, -2.73, 28.7], [-6.13, 0.2, 26.5], [-0.97, -0.54, 26.5], [-1.08, -0.54, 24.27], [-6.14, 0.19, 24.3], [-6.29, 0.22, 22.19], [-1.07, -0.43, 22.03], [-3.9, -13.7, 32.96], [-4.64, -11.51, 33.16], [-1.69, -12.97, 30.86], [-3.9, -13.7, 30.92], [-3.9, -13.7, 28.7], [-3.17, -1.27, 28.7], [-1.71, -12.97, 26.5], [-3.91, -13.7, 26.48], [-3.88, -13.74, 24.26], [-1.7, -12.96, 24.32], [-1.62, -12.75, 22.23], [-3.88, -13.71, 21.79], [-2.43, -3.46, 32.96], [-3.16, -1.27, 33.16], [-0.22, -2.73, 30.86], [-2.43, -3.47, 30.92], [-2.43, -3.47, 28.7], [-1.69, -5.66, 28.7], [-0.22, -2.74, 26.48], [-2.43, -3.47, 26.51], [-2.47, -3.45, 24.32], [-0.24, -2.74, 24.3], [-0.19, -2.85, 22.23], [-2.4, -3.46, 22.1], [-5.37, -2.0, 32.96], [-6.11, 0.19, 33.16], [-3.16, -1.27, 30.86], [-5.38, -2.0, 30.92], [-5.38, -2.0, 28.7], [-4.64, -4.2, 28.7], [-3.16, -1.27, 26.5], [-5.39, -2.01, 26.51], [-5.37, -1.9, 24.32], [-3.19, -1.28, 24.3], [-3.23, -1.32, 22.16], [-5.43, -2.09, 22.15]], "largest_force_eV_per_A": 0.12}, "run_times": ["structure search with the learned potential PET-MAD and D3 (192 atoms): 198 s on 16 vCPUs (Intel Xeon).", "r²SCAN+rVV10 relaxation of a slab in our DFT code, 3 runs (72 to 192 atoms): 55 to 1,734 s each on 16 vCPUs (AMD EPYC).", "r²SCAN+rVV10 single point of a slab in our DFT code, 3 runs (72 to 192 atoms): 42 to 280 s each on 16 vCPUs (AMD EPYC)."]}